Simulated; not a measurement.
{"formula": "Ce4PaS10", "space_group": "I4/m", "property": "relaxed structure and formation energy", "method": {"name": "r²SCAN", "program": "dft", "known_error": "On compounds of Pa to Cm in our tests, with or without rVV10, it missed over 50 measured formation enthalpies by 0.07 to 0.08 eV per atom and 147 volumes by 2.2% on average. Its competing phases and elements may have used any of our builds. Put on one zero, their energies agreed within 0.13 meV per atom in nine of ten, but about one magnetic run in fifty ended in another state."}, "notes": ["A learned potential took the relaxation's first steps, and DFT finished it. No distortion of lower symmetry was looked for, except any that an order of spins or orbitals brings, so the crystal may be unstable against one.", "The values with spin–orbit coupling rest on a further run, with no atom moved and the spins started along c. All the others leave it out. With Pa to Cm we haven't tested the coupling's effect on the formation energy against measurement, and it can differ much between functionals and between programs.", "The hull is built from a list of measured and predicted phases of these elements, in the same method. Most of those were relaxed by a learned potential and then loosely by DFT, which in a few left the potential's cell as it was.", "In our tests the cohesive energies of Th to Cm missed by up to 1 eV per atom.", "The states at the Fermi level are averaged over about 0.1 eV.", "A label such as S1 counts that element's sites, in the structure's order.", "The formation energy is relative to fcc Ce, tetragonal Pa and orthorhombic S₈.", "Our list of phases has no other structure of this formula, so none was compared.", "Few compounds of Pa have been made, so a missing competing phase is likelier than usual.", "r²SCAN leaves the 4f electron of trivalent Ce at the Fermi level, which can make an insulator a metal. A partly filled 4f shell has several states in r²SCAN, and a calculation can end in one that is up to 0.1 eV per atom above the lowest.", "Protactinium has no stable isotope, so this crystal is radioactive.", "r²SCAN can give a metal moments that are too large, or that the real one lacks, and can choose the wrong order.", "The moment on Ce is the spin alone, without the orbital moment, which opposes the spin and is usually larger."], "values": {"formation_energy_eV_per_atom": -2.055, "energy_above_hull_meV_per_atom": 18, "cohesive_energy_eV_per_atom": 5.51, "band_gap_eV": 0.0, "states_at_fermi_level_per_eV_per_atom": 0.7, "unenhanced_sommerfeld_coefficient_mJ_per_K2_per_mol_of_atoms": 1.66, "density_g_per_cm3": 5.23, "volume_Å3_per_atom": 23.53, "magnetic_order": "ferromagnetic", "kind_of_order_is_decided_in_this_method": true, "net_moment_μB_per_formula_unit": 1.0, "formation_energy_with_spin_orbit_eV_per_atom": -2.06, "band_gap_with_spin_orbit_eV": 0.0, "states_at_fermi_level_with_spin_orbit_per_eV_per_atom": 0.79, "dimensions_of_bonding": 3, "is_polar": false, "nearest_neighbours_Å": {"Pa–S": 2.78, "Ce–S": 2.83}, "neighbours": {"Ce": "8 S (2 at 2.83, 2 at 2.86 and 4 at 2.87 Å) [CeS₈ cube]", "Pa": "8 S at 2.78 Å [PaS₈ cube]", "S1": "4 Ce at 2.83 Å", "S2": "1 Pa at 2.78 Å and 3 Ce (1 at 2.86 and 2 at 2.87 Å)"}, "lowest_mixture_of_other_formulas": [{"formula": "Ce2PaS6", "space_group": "Immm", "share_of_atoms": 0.6, "formation_energy_eV_per_atom": -2.077, "structure_is_from": "Alexandria"}, {"formula": "Ce3S5", "space_group": "Pnma", "share_of_atoms": 0.267, "formation_energy_eV_per_atom": -2.314, "structure_is_by_analogy": true}, {"formula": "CeS3", "space_group": "P2_1/m", "share_of_atoms": 0.133, "formation_energy_eV_per_atom": -1.567, "structure_is_by_analogy": true}], "energy_above_that_mixture_meV_per_atom": 18}, "structure": {"cell": {"a": 10.365, "c": 6.571}, "sites": [["Ce", "8h", 0.1993, 0.4011, 0], ["Pa", "2a", 0, 0, 0], ["S", "4d", 0, 0.5, 0.25], ["S", "16i", 0.0991, 0.195, 0.2443]], "relaxed_in": "r²SCAN", "before_relaxation": {"source": "a calculated one from the Alexandria database", "space_group": "I4/m", "cell": {"a": 10.363, "c": 6.559}, "sites": [["Ce", "8h", 0.1991, 0.4009, 0], ["Pa", "2a", 0, 0, 0], ["S", "4d", 0, 0.5, 0.25], ["S", "16i", 0.099, 0.1951, 0.2445]]}}, "notes_on_the_results": {"notes": ["Through its 8 S, Ce shares edges with 9 Ce and 3 Pa. Through its 8 S, Pa shares edges with 12 Ce.", "The relaxed crystal is itself among the listed phases, one from Alexandria.", "In its magnetic order, a distortion shifts atoms by up to 0.02 Å, which is averaged out in the structure that is given. Before that averaging, 1/4 of Ce has 8 S (2 at 2.82, 2 at 2.85 and 4 at 2.86 Å) and 3/4 has 8 S (2 at 2.83, 2 at 2.86 and 4 at 2.87 Å).", "Its Fermi level lies less than 0.1 eV above a gap of about 0.8 eV, with 1 electron between them for every 15 atoms."]}, "run_times": {"relaxation_and_ground_state": ["The learned potential PET-MAD, first guess at the structure, which DFT may not use (15 atoms): 12 s on 4 vCPUs (AMD EPYC).", "r²SCAN single point (15 atoms, 32 k-points, spin-polarised): 89 s on 4 vCPUs (Intel Xeon).", "r²SCAN single point, 5 runs (spin-polarised): from 20 s (15 atoms, 96 k-points, light settings) to 9.4 min (15 atoms, 256 k-points) on 16 vCPUs, summing to 17 min.", "r²SCAN relaxation, 3 runs (spin-polarised): from 2.6 min (15 atoms, 108 k-points, 5 steps) to 4.9 min (30 atoms, 128 k-points, 4 steps) on 16 vCPUs, summing to 12 min.", "r²SCAN single point (15 atoms, 96 k-points, light settings): 14 s on 4 vCPUs (Intel Xeon).", "r²SCAN single point, 5 runs (spin-polarised, light settings): from 22 s (15 atoms, 96 k-points) to 73 s (30 atoms, 48 k-points) on 16 vCPUs, summing to 3.0 min.", "r²SCAN single point with band energies, 2 runs (15 atoms, 256 k-points, spin-polarised): 3.6 min (bands at 32 k-points) and 4.0 min (bands at 198 k-points) on 16 vCPUs (AMD EPYC).", "r²SCAN single point with density of states (15 atoms, 75 k-points, 600-point k-mesh for the density of states, spin-polarised): 1.9 min on 16 vCPUs (AMD EPYC).", "r²SCAN+SOC single point with density of states (15 atoms, 75 k-points, 600-point k-mesh for the density of states): 1.9 min on 16 vCPUs (AMD EPYC).", "Together these used 12 vCPU-hours."]}}